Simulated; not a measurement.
{"formula": "ScZrRuGa", "space_group": "P4mm", "property": "relaxed structure and formation energy", "method": {"name": "r²SCAN", "program": "dft", "known_error": "On alloys and other crystals with few anions or none in our tests, it missed measured formation enthalpies by 0.05 eV per atom and volumes by 1.5% on average. Its competing phases and elements may have used any of our builds. Put on one zero, their energies agreed within 0.13 meV per atom in nine of ten, but about one magnetic run in fifty ended in another state."}, "notes": ["A learned potential took the relaxation's first steps, and DFT finished it. No distortion of lower symmetry was looked for, except any that an order of spins or orbitals brings, so the crystal may be unstable against one.", "The hull is built from a list of measured and predicted phases of these elements, in the same method. Most of those were relaxed by a learned potential and then loosely by DFT, which in a few left the potential's cell as it was.", "In our tests the cohesive energies of 22 transition metals missed by 0.4 eV per atom on average, and a compound carries its elements' errors in proportion.", "The states at the Fermi level are averaged over about 0.1 eV.", "Our list of phases has no other structure of this formula, so none was compared."], "values": {"formation_energy_eV_per_atom": -0.671, "energy_above_hull_meV_per_atom": 49, "cohesive_energy_eV_per_atom": 5.38, "band_gap_eV": 0.0, "states_at_fermi_level_per_eV_per_atom": 0.32, "unenhanced_sommerfeld_coefficient_mJ_per_K2_per_mol_of_atoms": 0.75, "density_g_per_cm3": 7.16, "volume_Å3_per_atom": 17.79, "magnetic_order": "none", "dimensions_of_bonding": 3, "is_polar": true, "nearest_neighbours_Å": {"Sc–Ru": 2.8, "Zr–Ru": 2.8, "Sc–Ga": 2.88}, "neighbours": {"Sc": "4 Ru at 2.80 Å, 4 Ga at 2.88 Å, 2 Zr at 3.15 and 3.49 Å and 4 Sc at 3.27 Å", "Zr": "4 Ru at 2.80 Å, 4 Ga at 2.92 Å, 2 Sc at 3.15 and 3.49 Å and 4 Zr at 3.27 Å", "Ru": "4 Sc at 2.80 Å, 4 Zr at 2.80 Å, 4 Ru at 3.27 Å and 2 Ga at 3.28 and 3.36 Å", "Ga": "4 Sc at 2.88 Å, 4 Zr at 2.92 Å, 4 Ga at 3.27 Å and 2 Ru at 3.28 and 3.36 Å"}, "lowest_mixture_of_other_formulas": [{"formula": "Sc2RuGa", "space_group": "P4/mmm", "share_of_atoms": 0.429, "formation_energy_eV_per_atom": -0.706, "structure_is_by_analogy": true}, {"formula": "ZrGa", "space_group": "I4_1/amd", "share_of_atoms": 0.286, "formation_energy_eV_per_atom": -0.724, "structure_is_from": "the Materials Project"}, {"formula": "ScZr3Ru4", "space_group": "R-3m", "share_of_atoms": 0.286, "formation_energy_eV_per_atom": -0.736, "structure_is_by_analogy": true}], "energy_above_that_mixture_meV_per_atom": 49}, "structure": {"cell": {"a": 3.274, "c": 6.637}, "sites": [["Sc", "1a", 0, 0, 0], ["Zr", "1a", 0, 0, 0.4742], ["Ru", "1b", 0.5, 0.5, 0.2364], ["Ga", "1b", 0.5, 0.5, 0.7425]], "relaxed_in": "r²SCAN", "before_relaxation": {"source": "a calculated one from the Alexandria database", "space_group": "P4mm", "cell": {"a": 3.283, "c": 6.71}, "sites": [["Sc", "1a", 0, 0, 0], ["Zr", "1a", 0, 0, 0.4726], ["Ru", "1b", 0.5, 0.5, 0.2335], ["Ga", "1b", 0.5, 0.5, 0.7415]]}}, "notes_on_the_results": {"notes": ["The formation energy is relative to hcp Sc (ferromagnetic in r²SCAN, unlike the real metal; the moments lower that metal by about 40 meV per Sc atom), ω-Zr (lower in r²SCAN than its usual form), hcp Ru and α-Ga.", "No lower state came from starting with parallel or opposed spins."]}, "run_times": {"relaxation_and_ground_state": ["The learned potential PET-MAD, first guess at the structure, which DFT may not use (4 atoms): 12 s on 4 vCPUs (AMD EPYC).", "r²SCAN single point, 11 runs: from 5 s (4 atoms, 512 k-points, light settings) to 25 s (8 atoms, 216 k-points, spin-polarised, light settings) on 4 vCPUs (AMD EPYC), summing to 2.1 min.", "r²SCAN relaxation (4 atoms, 512 k-points, 6 steps): 15 s on 4 vCPUs (AMD EPYC).", "r²SCAN relaxation (4 atoms, 2,800 k-points, 6 steps): 14 s on 16 vCPUs (AMD EPYC).", "r²SCAN single point with band energies (4 atoms, 576 k-points, bands at 269 k-points): 16 s on 4 vCPUs (AMD EPYC).", "Together these used 15 vCPU-minutes."]}}